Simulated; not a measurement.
{"formula": "Sc2V3Si4", "space_group": "P2_1/c", "property": "relaxed structure and formation energy", "method": {"name": "r²SCAN", "program": "dft", "known_error": "On magnetic metals in our tests, it missed measured formation enthalpies by 0.08 eV per atom and volumes by 2% on average. Its competing phases and elements may have used any of our builds. Put on one zero, their energies agreed within 0.13 meV per atom in nine of ten, but about one magnetic run in fifty ended in another state."}, "notes": ["A learned potential took the relaxation's first steps, and DFT finished it. No distortion of lower symmetry was looked for, except any that an order of spins or orbitals brings, so the crystal may be unstable against one.", "The hull is built from a list of measured and predicted phases of these elements, in the same method. Most of those were relaxed by a learned potential and then loosely by DFT, which in a few left the potential's cell as it was.", "In our tests the cohesive energies of 22 transition metals missed by 0.4 eV per atom on average, and a compound carries its elements' errors in proportion.", "The states at the Fermi level are averaged over about 0.1 eV.", "A label such as V1 counts that element's sites, in the structure's order.", "The formation energy is relative to hcp Sc (ferromagnetic in r²SCAN, unlike the real metal; the moments lower that metal by about 40 meV per Sc atom), bcc V and diamond Si."], "caution": "Some of these results are doubtful; see the notes after them.", "values": {"formation_energy_eV_per_atom": -0.777, "energy_above_hull_meV_per_atom": 0, "cohesive_energy_eV_per_atom": 5.3, "band_gap_eV": 0.0, "states_at_fermi_level_per_eV_per_atom": 0.45, "unenhanced_sommerfeld_coefficient_mJ_per_K2_per_mol_of_atoms": 1.06, "density_g_per_cm3": 4.42, "volume_Å3_per_atom": 14.83, "magnetic_order": "antiferromagnetic", "kind_of_order_is_decided_in_this_method": true, "net_moment_μB_per_formula_unit": 0.0, "dimensions_of_bonding": 3, "is_polar": false, "nearest_neighbours_Å": {"Si–Si": 2.39, "V–Si": 2.41, "Sc–Si": 2.67}, "neighbours": {"Sc": "7 Si at 2.67 to 2.87 Å, 8 V at 3.12 to 3.55 Å and 3 Sc (1 at 3.23 and 2 at 3.42 Å)", "V1": "6 Si (2 at 2.55, 2 at 2.59 and 2 at 2.61 Å), 4 V (2 at 2.85 and 2 at 2.87 Å) and 4 Sc at 3.12 Å", "V2": "6 Si at 2.41 to 2.54 Å, 2 V at 2.85 and 2.87 Å and 6 Sc at 3.12 to 3.55 Å [2 more V at 3.39 Å]", "Si1": "1 Si at 2.39 Å, 5 V at 2.41 to 2.59 Å and 3 Sc (1 at 2.68, 1 at 2.72 and 1 at 2.80 Å)", "Si2": "1 Si at 2.43 Å, 4 V at 2.45 to 2.61 Å and 4 Sc at 2.67 to 2.87 Å"}, "lowest_mixture_of_other_formulas": [{"formula": "Sc2V4Si5", "space_group": "Ibam", "share_of_atoms": 0.407, "formation_energy_eV_per_atom": -0.725, "structure_is_by_analogy": true}, {"formula": "ScSi", "space_group": "Cmcm", "share_of_atoms": 0.296, "formation_energy_eV_per_atom": -0.87, "structure_is_from": "the Materials Project"}, {"formula": "V5Si3", "space_group": "I4/mcm", "share_of_atoms": 0.296, "formation_energy_eV_per_atom": -0.622, "structure_is_from": "the Materials Project"}], "energy_above_that_mixture_meV_per_atom": -40}, "structure": {"cell": {"a": 6.608, "b": 6.601, "c": 6.487, "beta": 109.39}, "sites": [["Sc", "4e", 0.3123, 0.1688, 0.4396], ["V", "2a", 0, 0, 0], ["V", "4e", 0.2438, 0.6752, 0.2529], ["Si", "4e", 0.0058, 0.1285, 0.6311], ["Si", "4e", 0.4167, 0.5386, 0.6362]], "relaxed_in": "r²SCAN", "before_relaxation": {"source": "a calculated one from the Alexandria database", "space_group": "P2_1/c", "cell": {"a": 6.632, "b": 6.623, "c": 6.507, "beta": 109.38}, "sites": [["Sc", "4e", 0.3127, 0.1687, 0.4401], ["V", "2a", 0, 0, 0], ["V", "4e", 0.2445, 0.6751, 0.2529], ["Si", "4e", 0.0068, 0.1289, 0.632], ["Si", "4e", 0.4167, 0.538, 0.637]]}}, "notes_on_the_results": {"notes": ["Another structure of this formula, one from the Materials Project in space group P4_12_12, lies 3 meV per atom below the crystal, which counts as a tie, and has nearly the same volume.", "DFT often gives a metal weak moments that the real one lacks, so this one's may not be real."]}, "run_times": {"relaxation_and_ground_state": ["The learned potential PET-OMat, first guess at the structure, which DFT may not use (18 atoms): 11 s on 4 vCPUs (Intel Xeon).", "r²SCAN single point (18 atoms, 36 k-points, spin-polarised): 37 s on 4 vCPUs (AMD EPYC).", "r²SCAN single point, 23 runs: from 9 s (18 atoms, 180 k-points, light settings) to 59 s (36 atoms, 192 k-points, spin-polarised) on 16 vCPUs, summing to 14 min.", "r²SCAN relaxation (18 atoms, 144 k-points, spin-polarised, 6 steps): 42 s on 16 vCPUs (AMD EPYC).", "r²SCAN single point with band energies (36 atoms, 192 k-points, bands at 120 k-points, spin-polarised): 1.9 min on 16 vCPUs (AMD EPYC).", "Together these used 4.4 vCPU-hours."]}}